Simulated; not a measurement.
{"material": "amorphous Y₀.₆Al₀.₄O₁.₅ on 4H-SiC", "family": "amorphous insulators on GaN and silicon carbide", "design": {"channel": "4H-SiC", "host": "Y", "guest": "Al", "share": 0.4, "nitrogen": 0}, "what": "one periodic stack of amorphous Y₀.₆Al₀.₄O₁.₅ and 4H-SiC(0001), with two interfaces", "formula": "Al16Y24C120H24O72Si120", "method": "Quenched from the melt with the learned potential PET-MAD, and partly relaxed in r²SCAN with the channel's inner planes held. The barriers use this stack's line-up, HSE06 edges for the channel, and dielectric-dependent PBE0 edges for the vibrating glass. The channel is two mirrored halves, whose backs are capped with hydrogen and face each other across a gap.", "check_against_measurements": {"summary": "Barriers for holes were compared with 18 photoemission values from three groups, mostly of simple oxides on GaN. A change of insulator within one group's values was 0.63 eV off, against 1.03 eV for predicting no change, but among the metal oxides alone it was hardly better than predicting no change. Barriers for electrons failed the same check (1.6 eV off, no better than no change), and oxynitrides, the interface's own dipole and the other properties are unchecked.", "properties": {"barrier for holes": {"bar": "missed, with an error in a change of 0.63 eV, where 0.5 was allowed and predicting no change gives 1.03", "least_change_taken_as_resolved": "0.65 eV"}}, "failed": {"barrier for electrons": "an error in a change of 1.63 eV, against a bar of 0.50 and 1.60 for predicting no change"}}, "known_limit": "Against 12 measured cases on GaN and SiC, ten of this method's conduction edges were within about 0.8 eV, as often high as low. MgO's was about 3 eV too low, and that of an oxide of Al and Ti 1.5 eV too high. So a change in the barrier for electrons between insulators was no better than predicting none.", "caveats": ["By our own rule, a cell is partly crystallised if its cations' strongest Bragg peak is over half a perfect crystal's. Glassy ones have 0.15 to 0.4 of it, and some lie between.", "The hybrid's gaps of these glasses can miss those of real films by about 2 eV either way. Silica's is 9.9 eV against a measured 8.9 (Afanas'ev and Stesmans, 2000), and MgO's barriers on GaN are 2.3 eV for holes and 0.1 for electrons, against a measured 1.2 and 2.8 (Supardan and colleagues, 2019)."], "quench_ps": 13.8, "partly_crystallised": false, "strongest_bragg_peak_of_the_cations": 0.246, "barriers_ev": {"electrons": 0.416, "holes": 2.65}, "r2scan_gap_at_one_k_point_ev": 2.663, "largest_force_left_ev_angstrom": 0.044, "structure_from_learned_potential": {"lattice_angstrom": [[9.228, 5.328, 0.0], [-9.228, 5.328, 0.0], [0.0, 0.0, 44.914]], "sites_fractional": [["Si", 0.9926, 0.4923, 0.61], ["Si", 0.1633, 0.8295, 0.6114], ["Si", 0.9962, 0.9965, 0.612], ["Si", 0.1625, 0.331, 0.6122], ["Si", 0.3238, 0.6602, 0.6102], ["Si", 0.331, 0.1635, 0.6116], ["Si", 0.4973, 0.501, 0.6099], ["Si", 0.6682, 0.8331, 0.6091], ["Si", 0.4975, 0.9948, 0.6106], ["Si", 0.6655, 0.3287, 0.6085], ["Si", 0.8252, 0.6587, 0.6097], ["Si", 0.8309, 0.1618, 0.6075], ["C", 0.1595, 0.662, 0.5968], ["C", 0.3302, 0.9971, 0.5971], ["C", 0.1641, 0.1638, 0.5979], ["C", 0.3285, 0.4963, 0.5966], ["C", 0.4957, 0.8272, 0.5966], ["C", 0.4977, 0.3315, 0.5972], ["C", 0.6632, 0.6645, 0.5954], ["C", 0.8339, 0.9976, 0.5955], ["C", 0.663, 0.1617, 0.5952], ["C", 0.8302, 0.4955, 0.5954], ["C", 0.9962, 0.83, 0.5975], ["C", 0.9985, 0.3306, 0.5957], ["Si", 0.1652, 0.6659, 0.5543], ["Si", 0.3325, 0.9996, 0.5546], ["Si", 0.166, 0.166, 0.555], ["Si", 0.3323, 0.4993, 0.5544], ["Si", 0.499, 0.832, 0.5543], ["Si", 0.4993, 0.3329, 0.5543], ["Si", 0.6659, 0.6663, 0.5538], ["Si", 0.8339, 0.9995, 0.5537], ["Si", 0.6657, 0.1657, 0.5536], ["Si", 0.8332, 0.4994, 0.5537], ["Si", 0.9996, 0.8333, 0.5548], ["Si", 0.0004, 0.3333, 0.5539], ["C", 0.1667, 0.5, 0.5402], ["C", 0.3333, 0.8333, 0.5402], ["C", 0.1667, 1.0, 0.5402], ["C", 0.3333, 0.3333, 0.5402], ["C", 0.5, 0.6667, 0.5402], ["C", 0.5, 0.1667, 0.5402], ["C", 0.6667, 0.5, 0.5402], ["C", 0.8333, 0.8333, 0.5402], ["C", 0.6667, 1.0, 0.5402], ["C", 0.8333, 0.3333, 0.5402], ["C", 0.0, 0.6667, 0.5402], ["C", 0.0, 0.1667, 0.5402], ["Si", 0.1667, 0.5, 0.498], ["Si", 0.3333, 0.8333, 0.498], ["Si", 0.1667, 1.0, 0.498], ["Si", 0.3333, 0.3333, 0.498], ["Si", 0.5, 0.6667, 0.498], ["Si", 0.5, 0.1667, 0.498], ["Si", 0.6667, 0.5, 0.498], ["Si", 0.8333, 0.8333, 0.498], ["Si", 0.6667, 1.0, 0.498], ["Si", 0.8333, 0.3333, 0.498], ["Si", 0.0, 0.6667, 0.498], ["Si", 0.0, 0.1667, 0.498], ["C", 0.1667, 0.6667, 0.484], ["C", 0.3333, 0.0, 0.484], ["C", 0.1667, 0.1667, 0.484], ["C", 0.3333, 0.5, 0.484], ["C", 0.5, 0.8333, 0.484], ["C", 0.5, 0.3333, 0.484], ["C", 0.6667, 0.6667, 0.484], ["C", 0.8333, 0.0, 0.484], ["C", 0.6667, 0.1667, 0.484], ["C", 0.8333, 0.5, 0.484], ["C", 0.0, 0.8333, 0.484], ["C", 0.0, 0.3333, 0.484], ["Si", 0.1667, 0.6667, 0.442], ["Si", 0.3333, 0.0, 0.442], ["Si", 0.1667, 0.1667, 0.442], ["Si", 0.3333, 0.5, 0.442], ["Si", 0.5, 0.8333, 0.442], ["Si", 0.5, 0.3333, 0.442], ["Si", 0.6667, 0.6667, 0.442], ["Si", 0.8333, 0.0, 0.442], ["Si", 0.6667, 0.1667, 0.442], ["Si", 0.8333, 0.5, 0.442], ["Si", 0.0, 0.8333, 0.442], ["Si", 0.0, 0.3333, 0.442], ["C", 1.0, 0.5, 0.4281], ["C", 0.1667, 0.8333, 0.4281], ["C", 0.0, 0.0, 0.4281], ["C", 0.1667, 0.3333, 0.4281], ["C", 0.3333, 0.6667, 0.4281], ["C", 0.3333, 0.1667, 0.4281], ["C", 0.5, 0.5, 0.4281], ["C", 0.6667, 0.8333, 0.4281], ["C", 0.5, 1.0, 0.4281], ["C", 0.6667, 0.3333, 0.4281], ["C", 0.8333, 0.6667, 0.4281], ["C", 0.8333, 0.1667, 0.4281], ["Si", 1.0, 0.5, 0.3859], ["Si", 0.1667, 0.8333, 0.3859], ["Si", 0.0, 0.0, 0.3859], ["Si", 0.1667, 0.3333, 0.3859], ["Si", 0.3333, 0.6667, 0.3859], ["Si", 0.3333, 0.1667, 0.3859], ["Si", 0.5, 0.5, 0.3859], ["Si", 0.6667, 0.8333, 0.3859], ["Si", 0.5, 1.0, 0.3859], ["Si", 0.6667, 0.3333, 0.3859], ["Si", 0.8333, 0.6667, 0.3859], ["Si", 0.8333, 0.1667, 0.3859], ["C", 0.1667, 0.6667, 0.3719], ["C", 0.3333, 0.0, 0.3719], ["C", 0.1667, 0.1667, 0.3719], ["C", 0.3333, 0.5, 0.3719], ["C", 0.5, 0.8333, 0.3719], ["C", 0.5, 0.3333, 0.3719], ["C", 0.6667, 0.6667, 0.3719], ["C", 0.8333, 0.0, 0.3719], ["C", 0.6667, 0.1667, 0.3719], ["C", 0.8333, 0.5, 0.3719], ["C", 0.0, 0.8333, 0.3719], ["C", 0.0, 0.3333, 0.3719], ["H", 0.1667, 0.6667, 0.348], ["H", 0.3333, 0.0, 0.348], ["H", 0.1667, 0.1667, 0.348], ["H", 0.3333, 0.5, 0.348], ["H", 0.5, 0.8333, 0.348], ["H", 0.5, 0.3333, 0.348], ["H", 0.6667, 0.6667, 0.348], ["H", 0.8333, 0.0, 0.348], ["H", 0.6667, 0.1667, 0.348], ["H", 0.8333, 0.5, 0.348], ["H", 0.0, 0.8333, 0.348], ["H", 0.0, 0.3333, 0.348], ["Si", 0.0044, 0.5035, 0.9996], ["Si", 0.1628, 0.8337, 0.9974], ["Si", 0.0063, 0.0102, 0.9998], ["Si", 0.1691, 0.3375, 1.0], ["Si", 0.3369, 0.673, 0.0007], ["Si", 0.3356, 0.1735, 0.9975], ["Si", 0.5015, 0.507, 0.9991], ["Si", 0.6645, 0.8403, 0.0022], ["Si", 0.498, 0.0042, 0.0], ["Si", 0.6652, 0.3359, 0.9985], ["Si", 0.8335, 0.6691, 0.9999], ["Si", 0.8363, 0.1745, 0.9999], ["C", 0.1677, 0.6708, 0.0135], ["C", 0.3304, 0.0025, 0.0122], ["C", 0.1716, 0.1733, 0.0137], ["C", 0.3349, 0.5051, 0.0141], ["C", 0.4981, 0.8391, 0.0148], ["C", 0.5017, 0.3382, 0.013], ["C", 0.6684, 0.6722, 0.014], ["C", 0.8361, 0.0066, 0.0139], ["C", 0.6661, 0.1702, 0.0135], ["C", 0.8345, 0.5013, 0.0124], ["C", 0.0001, 0.8372, 0.0132], ["C", 0.0022, 0.3375, 0.0142], ["Si", 0.1667, 0.6675, 0.0558], ["Si", 0.3323, 0.0003, 0.0552], ["Si", 0.168, 0.1679, 0.0558], ["Si", 0.3335, 0.5006, 0.056], ["Si", 0.4992, 0.8342, 0.0566], ["Si", 0.5001, 0.3338, 0.0554], ["Si", 0.6671, 0.6673, 0.056], ["Si", 0.8342, 0.0014, 0.056], ["Si", 0.6664, 0.1674, 0.0559], ["Si", 0.8334, 0.4999, 0.0556], ["Si", 0.0002, 0.8341, 0.0556], ["Si", 0.0004, 0.3341, 0.0561], ["C", 0.1667, 0.5, 0.07], ["C", 0.3333, 0.8333, 0.07], ["C", 0.1667, 1.0, 0.07], ["C", 0.3333, 0.3333, 0.07], ["C", 0.5, 0.6667, 0.07], ["C", 0.5, 0.1667, 0.07], ["C", 0.6667, 0.5, 0.07], ["C", 0.8333, 0.8333, 0.07], ["C", 0.6667, 1.0, 0.07], ["C", 0.8333, 0.3333, 0.07], ["C", 0.0, 0.6667, 0.07], ["C", 0.0, 0.1667, 0.07], ["Si", 0.1667, 0.5, 0.1121], ["Si", 0.3333, 0.8333, 0.1121], ["Si", 0.1667, 1.0, 0.1121], ["Si", 0.3333, 0.3333, 0.1121], ["Si", 0.5, 0.6667, 0.1121], ["Si", 0.5, 0.1667, 0.1121], ["Si", 0.6667, 0.5, 0.1121], ["Si", 0.8333, 0.8333, 0.1121], ["Si", 0.6667, 1.0, 0.1121], ["Si", 0.8333, 0.3333, 0.1121], ["Si", 0.0, 0.6667, 0.1121], ["Si", 0.0, 0.1667, 0.1121], ["C", 0.1667, 0.6667, 0.1262], ["C", 0.3333, 0.0, 0.1262], ["C", 0.1667, 0.1667, 0.1262], ["C", 0.3333, 0.5, 0.1262], ["C", 0.5, 0.8333, 0.1262], ["C", 0.5, 0.3333, 0.1262], ["C", 0.6667, 0.6667, 0.1262], ["C", 0.8333, 0.0, 0.1262], ["C", 0.6667, 0.1667, 0.1262], ["C", 0.8333, 0.5, 0.1262], ["C", 0.0, 0.8333, 0.1262], ["C", 0.0, 0.3333, 0.1262], ["Si", 0.1667, 0.6667, 0.1682], ["Si", 0.3333, 0.0, 0.1682], ["Si", 0.1667, 0.1667, 0.1682], ["Si", 0.3333, 0.5, 0.1682], ["Si", 0.5, 0.8333, 0.1682], ["Si", 0.5, 0.3333, 0.1682], ["Si", 0.6667, 0.6667, 0.1682], ["Si", 0.8333, 0.0, 0.1682], ["Si", 0.6667, 0.1667, 0.1682], ["Si", 0.8333, 0.5, 0.1682], ["Si", 0.0, 0.8333, 0.1682], ["Si", 0.0, 0.3333, 0.1682], ["C", 1.0, 0.5, 0.1821], ["C", 0.1667, 0.8333, 0.1821], ["C", 0.0, 0.0, 0.1821], ["C", 0.1667, 0.3333, 0.1821], ["C", 0.3333, 0.6667, 0.1821], ["C", 0.3333, 0.1667, 0.1821], ["C", 0.5, 0.5, 0.1821], ["C", 0.6667, 0.8333, 0.1821], ["C", 0.5, 1.0, 0.1821], ["C", 0.6667, 0.3333, 0.1821], ["C", 0.8333, 0.6667, 0.1821], ["C", 0.8333, 0.1667, 0.1821], ["Si", 1.0, 0.5, 0.2242], ["Si", 0.1667, 0.8333, 0.2242], ["Si", 0.0, 0.0, 0.2242], ["Si", 0.1667, 0.3333, 0.2242], ["Si", 0.3333, 0.6667, 0.2242], ["Si", 0.3333, 0.1667, 0.2242], ["Si", 0.5, 0.5, 0.2242], ["Si", 0.6667, 0.8333, 0.2242], ["Si", 0.5, 1.0, 0.2242], ["Si", 0.6667, 0.3333, 0.2242], ["Si", 0.8333, 0.6667, 0.2242], ["Si", 0.8333, 0.1667, 0.2242], ["C", 0.1667, 0.6667, 0.2383], ["C", 0.3333, 0.0, 0.2383], ["C", 0.1667, 0.1667, 0.2383], ["C", 0.3333, 0.5, 0.2383], ["C", 0.5, 0.8333, 0.2383], ["C", 0.5, 0.3333, 0.2383], ["C", 0.6667, 0.6667, 0.2383], ["C", 0.8333, 0.0, 0.2383], ["C", 0.6667, 0.1667, 0.2383], ["C", 0.8333, 0.5, 0.2383], ["C", 0.0, 0.8333, 0.2383], ["C", 0.0, 0.3333, 0.2383], ["H", 0.1667, 0.6667, 0.2621], ["H", 0.3333, 0.0, 0.2621], ["H", 0.1667, 0.1667, 0.2621], ["H", 0.3333, 0.5, 0.2621], ["H", 0.5, 0.8333, 0.2621], ["H", 0.5, 0.3333, 0.2621], ["H", 0.6667, 0.6667, 0.2621], ["H", 0.8333, 0.0, 0.2621], ["H", 0.6667, 0.1667, 0.2621], ["H", 0.8333, 0.5, 0.2621], ["H", 0.0, 0.8333, 0.2621], ["H", 0.0, 0.3333, 0.2621], ["O", 0.8277, 0.1636, 0.644], ["O", 0.4863, 0.9458, 0.7506], ["O", 0.1718, 0.4317, 0.7221], ["O", 0.9725, 0.4661, 0.6472], ["O", 0.3357, 0.8416, 0.9045], ["O", 0.2891, 0.5867, 0.8517], ["Y", 0.9667, 0.7832, 0.6756], ["Al", 0.7356, 0.6982, 0.8892], ["O", 0.5111, 0.2355, 0.7771], ["O", 0.6457, 0.8127, 0.7573], ["O", 0.5028, 0.172, 0.7012], ["O", 0.8338, 0.6667, 0.963], ["Al", 0.0101, 0.8461, 0.8694], ["O", 0.0844, 0.3673, 0.8013], ["O", 0.1675, 0.3511, 0.9636], ["O", 0.3697, 0.392, 0.7682], ["O", 0.1704, 0.489, 0.9116], ["Al", 0.6653, 0.1667, 0.9466], ["O", 0.5839, 0.3315, 0.8371], ["Y", 0.3671, 0.2027, 0.864], ["Y", 0.5008, 0.3804, 0.9278], ["O", 0.0053, 0.7228, 0.7591], ["O", 0.4989, 0.5102, 0.6466], ["Al", 0.1915, 0.5131, 0.9493], ["Y", 0.8081, 0.4637, 0.8585], ["Y", 0.6069, 0.1509, 0.8174], ["O", 0.1505, 0.8231, 0.9609], ["Y", 0.9932, 0.2827, 0.7546], ["O", 0.6821, 0.8438, 0.6455], ["O", 0.6954, 0.0858, 0.9153], ["Al", 0.4687, 0.7773, 0.7318], ["O", 0.1761, 0.9942, 0.8829], ["O", 0.8055, 0.2401, 0.6979], ["O", 0.353, 0.3309, 0.7053], ["O", 0.8685, 0.4075, 0.9032], ["O", 0.3376, 0.1695, 0.6489], ["O", 0.3449, 0.6628, 0.7625], ["O", 0.6939, 0.5224, 0.8963], ["O", 0.7102, 0.5598, 0.7453], ["Y", 0.1597, 0.1774, 0.6808], ["Y", 0.3543, 0.9637, 0.6818], ["Al", 0.3135, 0.2015, 0.7769], ["O", 0.3055, 0.7526, 0.7084], ["O", 0.0272, 0.5104, 0.9623], ["Y", 0.0195, 0.954, 0.7414], ["O", 0.4595, 0.1838, 0.9052], ["Al", 0.3409, 0.4452, 0.7318], ["O", 0.6765, 0.324, 0.6456], ["O", 0.3883, 0.0071, 0.8373], ["O", 0.0678, 0.9006, 0.8288], ["O", 0.5045, 0.5139, 0.9634], ["Al", 0.2472, 0.9687, 0.8125], ["Y", 0.5158, 0.8488, 0.9282], ["O", 0.8092, 0.6408, 0.6453], ["Y", 0.2794, 0.9978, 0.9271], ["Y", 0.32, 0.5421, 0.8031], ["O", 0.9186, 0.7944, 0.9068], ["Al", 0.2358, 0.4458, 0.879], ["O", 0.5986, 0.9347, 0.8104], ["O", 0.4945, 0.6158, 0.7185], ["O", 0.1093, 0.1463, 0.7705], ["O", 0.5059, 0.0137, 0.9624], ["O", 0.6467, 0.7712, 0.9074], ["Y", 0.4989, 0.6962, 0.6703], ["O", 0.1632, 0.8253, 0.6482], ["Al", 0.9839, 0.7443, 0.7998], ["O", 0.9903, 0.9949, 0.6493], ["Y", 0.5193, 0.3476, 0.6752], ["O", 0.0116, 0.0233, 0.9637], ["Y", 0.645, 0.2073, 0.7377], ["O", 0.3417, 0.1794, 0.9612], ["O", 0.6522, 0.8487, 0.9663], ["O", 0.9248, 0.0789, 0.8246], ["Y", 0.2574, 0.7725, 0.8607], ["O", 0.3385, 0.6732, 0.9633], ["Al", 0.0501, 0.0488, 0.8065], ["O", 0.0617, 0.299, 0.8676], ["O", 0.0264, 0.6823, 0.8712], ["O", 0.7636, 0.1291, 0.7667], ["O", 0.8207, 0.7811, 0.8562], ["O", 0.8379, 0.5852, 0.813], ["Y", 0.7966, 0.02, 0.6838], ["O", 0.9137, 0.8713, 0.7874], ["Y", 0.8301, 0.8539, 0.9435], ["Y", 0.7294, 0.8301, 0.8185], ["O", 0.157, 0.3314, 0.6485], ["O", 0.8192, 0.2782, 0.8374], ["O", 0.9692, 0.6079, 0.7033], ["O", 0.9855, 0.1137, 0.7142], ["O", 0.831, 0.1915, 0.9634], ["Y", 0.1316, 0.5511, 0.6862], ["O", 0.8225, 0.8087, 0.7096], ["O", 0.8579, 0.4018, 0.7508], ["O", 0.305, 0.6492, 0.6471], ["O", 0.5488, 0.6106, 0.8116], ["O", 0.2448, 0.0021, 0.7721], ["Y", 0.6179, 0.4675, 0.7945], ["O", 0.1548, 0.9675, 0.7024], ["O", 0.1786, 0.7711, 0.8059], ["O", 0.3549, 0.3806, 0.8873], ["O", 0.5869, 0.8818, 0.7013], ["Al", 0.6282, 0.9534, 0.7724], ["Y", 0.9486, 0.6117, 0.9265], ["Al", 0.8828, 0.5664, 0.7388], ["O", 0.4977, 0.9884, 0.6463], ["Al", 0.8165, 0.3047, 0.6622], ["O", 0.2535, 0.155, 0.816], ["Y", 0.9343, 0.2615, 0.9115], ["Al", 0.975, 0.2619, 0.8322], ["O", 0.6609, 0.3227, 0.9608], ["Y", 0.2398, 0.7953, 0.7572], ["Al", 0.6795, 0.7005, 0.7338]]}, "structure_after_r2scan": {"lattice_angstrom": [[9.228, 5.328, 0.0], [-9.228, 5.328, 0.0], [0.0, 0.0, 44.914]], "sites_fractional": [["Si", 0.9953, 0.4918, 0.6103], ["Si", 0.1661, 0.8287, 0.6115], ["Si", 0.9972, 0.9947, 0.6124], ["Si", 0.164, 0.3301, 0.6128], ["Si", 0.3273, 0.6601, 0.6109], ["Si", 0.3324, 0.1616, 0.6116], ["Si", 0.4993, 0.498, 0.6103], ["Si", 0.669, 0.832, 0.6092], ["Si", 0.4997, 0.9948, 0.6107], ["Si", 0.6685, 0.328, 0.6086], ["Si", 0.827, 0.6582, 0.6102], ["Si", 0.8323, 0.1606, 0.6076], ["C", 0.1624, 0.6611, 0.5972], ["C", 0.332, 0.9962, 0.5971], ["C", 0.1653, 0.163, 0.5984], ["C", 0.3306, 0.4954, 0.5972], ["C", 0.4974, 0.8272, 0.5968], ["C", 0.4996, 0.3296, 0.5974], ["C", 0.6644, 0.6632, 0.5957], ["C", 0.8349, 0.9964, 0.5956], ["C", 0.665, 0.1611, 0.5952], ["C", 0.8325, 0.4955, 0.5956], ["C", 0.9981, 0.829, 0.5978], ["C", 0.0001, 0.3297, 0.596], ["Si", 0.1656, 0.6655, 0.5545], ["Si", 0.3328, 0.9994, 0.5547], ["Si", 0.1662, 0.1659, 0.5552], ["Si", 0.3326, 0.4991, 0.5547], ["Si", 0.4991, 0.8318, 0.5544], ["Si", 0.4997, 0.3326, 0.5544], ["Si", 0.666, 0.6661, 0.554], ["Si", 0.8341, 0.9992, 0.5538], ["Si", 0.666, 0.1655, 0.5537], ["Si", 0.8336, 0.4994, 0.5539], ["Si", 0.9998, 0.833, 0.5549], ["Si", 0.0007, 0.3332, 0.5541], ["C", 0.1667, 0.5, 0.5402], ["C", 0.3333, 0.8333, 0.5402], ["C", 0.1667, 1.0, 0.5402], ["C", 0.3333, 0.3333, 0.5402], ["C", 0.5, 0.6667, 0.5402], ["C", 0.5, 0.1667, 0.5402], ["C", 0.6667, 0.5, 0.5402], ["C", 0.8333, 0.8333, 0.5402], ["C", 0.6667, 1.0, 0.5402], ["C", 0.8333, 0.3333, 0.5402], ["C", 0.0, 0.6667, 0.5402], ["C", 0.0, 0.1667, 0.5402], ["Si", 0.1667, 0.5, 0.498], ["Si", 0.3333, 0.8333, 0.498], ["Si", 0.1667, 1.0, 0.498], ["Si", 0.3333, 0.3333, 0.498], ["Si", 0.5, 0.6667, 0.498], ["Si", 0.5, 0.1667, 0.498], ["Si", 0.6667, 0.5, 0.498], ["Si", 0.8333, 0.8333, 0.498], ["Si", 0.6667, 1.0, 0.498], ["Si", 0.8333, 0.3333, 0.498], ["Si", 0.0, 0.6667, 0.498], ["Si", 0.0, 0.1667, 0.498], ["C", 0.1667, 0.6667, 0.484], ["C", 0.3333, 0.0, 0.484], ["C", 0.1667, 0.1667, 0.484], ["C", 0.3333, 0.5, 0.484], ["C", 0.5, 0.8333, 0.484], ["C", 0.5, 0.3333, 0.484], ["C", 0.6667, 0.6667, 0.484], ["C", 0.8333, 0.0, 0.484], ["C", 0.6667, 0.1667, 0.484], ["C", 0.8333, 0.5, 0.484], ["C", 0.0, 0.8333, 0.484], ["C", 0.0, 0.3333, 0.484], ["Si", 0.1667, 0.6667, 0.442], ["Si", 0.3333, 0.0, 0.442], ["Si", 0.1667, 0.1667, 0.442], ["Si", 0.3333, 0.5, 0.442], ["Si", 0.5, 0.8333, 0.442], ["Si", 0.5, 0.3333, 0.442], ["Si", 0.6667, 0.6667, 0.442], ["Si", 0.8333, 0.0, 0.442], ["Si", 0.6667, 0.1667, 0.442], ["Si", 0.8333, 0.5, 0.442], ["Si", 0.0, 0.8333, 0.442], ["Si", 0.0, 0.3333, 0.442], ["C", 1.0, 0.5, 0.4281], ["C", 0.1667, 0.8333, 0.4281], ["C", 0.0, 0.0, 0.4281], ["C", 0.1667, 0.3333, 0.4281], ["C", 0.3333, 0.6667, 0.4281], ["C", 0.3333, 0.1667, 0.4281], ["C", 0.5, 0.5, 0.4281], ["C", 0.6667, 0.8333, 0.4281], ["C", 0.5, 1.0, 0.4281], ["C", 0.6667, 0.3333, 0.4281], ["C", 0.8333, 0.6667, 0.4281], ["C", 0.8333, 0.1667, 0.4281], ["Si", 1.0, 0.5, 0.3859], ["Si", 0.1667, 0.8333, 0.3859], ["Si", 0.0, 0.0, 0.3859], ["Si", 0.1667, 0.3333, 0.3859], ["Si", 0.3333, 0.6667, 0.3859], ["Si", 0.3333, 0.1667, 0.3859], ["Si", 0.5, 0.5, 0.3859], ["Si", 0.6667, 0.8333, 0.3859], ["Si", 0.5, 1.0, 0.3859], ["Si", 0.6667, 0.3333, 0.3859], ["Si", 0.8333, 0.6667, 0.3859], ["Si", 0.8333, 0.1667, 0.3859], ["C", 0.1667, 0.6667, 0.3719], ["C", 0.3333, 0.0, 0.3719], ["C", 0.1667, 0.1667, 0.3719], ["C", 0.3333, 0.5, 0.3719], ["C", 0.5, 0.8333, 0.3719], ["C", 0.5, 0.3333, 0.3719], ["C", 0.6667, 0.6667, 0.3719], ["C", 0.8333, 0.0, 0.3719], ["C", 0.6667, 0.1667, 0.3719], ["C", 0.8333, 0.5, 0.3719], ["C", 0.0, 0.8333, 0.3719], ["C", 0.0, 0.3333, 0.3719], ["H", 0.1667, 0.6667, 0.348], ["H", 0.3333, 0.0, 0.348], ["H", 0.1667, 0.1667, 0.348], ["H", 0.3333, 0.5, 0.348], ["H", 0.5, 0.8333, 0.348], ["H", 0.5, 0.3333, 0.348], ["H", 0.6667, 0.6667, 0.348], ["H", 0.8333, 0.0, 0.348], ["H", 0.6667, 0.1667, 0.348], ["H", 0.8333, 0.5, 0.348], ["H", 0.0, 0.8333, 0.348], ["H", 0.0, 0.3333, 0.348], ["Si", 0.0063, 0.5034, 0.9998], ["Si", 0.1629, 0.8333, 0.9982], ["Si", 0.005, 0.011, 1.0], ["Si", 0.1675, 0.3363, 1.0], ["Si", 0.3379, 0.6732, 0.001], ["Si", 0.3357, 0.1728, 0.9977], ["Si", 0.5009, 0.506, 0.9995], ["Si", 0.6663, 0.8392, 0.0023], ["Si", 0.5001, 0.005, 0.9991], ["Si", 0.6664, 0.3353, 0.9983], ["Si", 0.8333, 0.6675, 0.0003], ["Si", 0.8327, 0.1744, 0.9987], ["C", 0.1687, 0.6709, 0.0138], ["C", 0.3318, 0.0023, 0.012], ["C", 0.1716, 0.1729, 0.0137], ["C", 0.3341, 0.5041, 0.0141], ["C", 0.5, 0.8397, 0.0145], ["C", 0.5022, 0.3378, 0.0129], ["C", 0.6683, 0.6708, 0.0142], ["C", 0.8355, 0.0076, 0.0137], ["C", 0.6652, 0.1699, 0.0134], ["C", 0.8358, 0.5008, 0.0125], ["C", 0.9997, 0.8374, 0.0132], ["C", 0.0007, 0.3358, 0.0139], ["Si", 0.1669, 0.6674, 0.0559], ["Si", 0.3329, 0.0003, 0.0551], ["Si", 0.1679, 0.1679, 0.0558], ["Si", 0.3332, 0.5003, 0.056], ["Si", 0.4995, 0.8346, 0.0564], ["Si", 0.5002, 0.3336, 0.0553], ["Si", 0.667, 0.6671, 0.0561], ["Si", 0.834, 0.0019, 0.0558], ["Si", 0.6661, 0.167, 0.0556], ["Si", 0.8336, 0.4995, 0.0555], ["Si", 1.0, 0.8342, 0.0556], ["Si", 0.9999, 0.3335, 0.0559], ["C", 0.1667, 0.5, 0.07], ["C", 0.3333, 0.8333, 0.07], ["C", 0.1667, 1.0, 0.07], ["C", 0.3333, 0.3333, 0.07], ["C", 0.5, 0.6667, 0.07], ["C", 0.5, 0.1667, 0.07], ["C", 0.6667, 0.5, 0.07], ["C", 0.8333, 0.8333, 0.07], ["C", 0.6667, 1.0, 0.07], ["C", 0.8333, 0.3333, 0.07], ["C", 0.0, 0.6667, 0.07], ["C", 0.0, 0.1667, 0.07], ["Si", 0.1667, 0.5, 0.1121], ["Si", 0.3333, 0.8333, 0.1121], ["Si", 0.1667, 1.0, 0.1121], ["Si", 0.3333, 0.3333, 0.1121], ["Si", 0.5, 0.6667, 0.1121], ["Si", 0.5, 0.1667, 0.1121], ["Si", 0.6667, 0.5, 0.1121], ["Si", 0.8333, 0.8333, 0.1121], ["Si", 0.6667, 1.0, 0.1121], ["Si", 0.8333, 0.3333, 0.1121], ["Si", 0.0, 0.6667, 0.1121], ["Si", 0.0, 0.1667, 0.1121], ["C", 0.1667, 0.6667, 0.1262], ["C", 0.3333, 0.0, 0.1262], ["C", 0.1667, 0.1667, 0.1262], ["C", 0.3333, 0.5, 0.1262], ["C", 0.5, 0.8333, 0.1262], ["C", 0.5, 0.3333, 0.1262], ["C", 0.6667, 0.6667, 0.1262], ["C", 0.8333, 0.0, 0.1262], ["C", 0.6667, 0.1667, 0.1262], ["C", 0.8333, 0.5, 0.1262], ["C", 0.0, 0.8333, 0.1262], ["C", 0.0, 0.3333, 0.1262], ["Si", 0.1667, 0.6667, 0.1682], ["Si", 0.3333, 0.0, 0.1682], ["Si", 0.1667, 0.1667, 0.1682], ["Si", 0.3333, 0.5, 0.1682], ["Si", 0.5, 0.8333, 0.1682], ["Si", 0.5, 0.3333, 0.1682], ["Si", 0.6667, 0.6667, 0.1682], ["Si", 0.8333, 0.0, 0.1682], ["Si", 0.6667, 0.1667, 0.1682], ["Si", 0.8333, 0.5, 0.1682], ["Si", 0.0, 0.8333, 0.1682], ["Si", 0.0, 0.3333, 0.1682], ["C", 1.0, 0.5, 0.1821], ["C", 0.1667, 0.8333, 0.1821], ["C", 0.0, 0.0, 0.1821], ["C", 0.1667, 0.3333, 0.1821], ["C", 0.3333, 0.6667, 0.1821], ["C", 0.3333, 0.1667, 0.1821], ["C", 0.5, 0.5, 0.1821], ["C", 0.6667, 0.8333, 0.1821], ["C", 0.5, 1.0, 0.1821], ["C", 0.6667, 0.3333, 0.1821], ["C", 0.8333, 0.6667, 0.1821], ["C", 0.8333, 0.1667, 0.1821], ["Si", 1.0, 0.5, 0.2242], ["Si", 0.1667, 0.8333, 0.2242], ["Si", 0.0, 0.0, 0.2242], ["Si", 0.1667, 0.3333, 0.2242], ["Si", 0.3333, 0.6667, 0.2242], ["Si", 0.3333, 0.1667, 0.2242], ["Si", 0.5, 0.5, 0.2242], ["Si", 0.6667, 0.8333, 0.2242], ["Si", 0.5, 1.0, 0.2242], ["Si", 0.6667, 0.3333, 0.2242], ["Si", 0.8333, 0.6667, 0.2242], ["Si", 0.8333, 0.1667, 0.2242], ["C", 0.1667, 0.6667, 0.2383], ["C", 0.3333, 0.0, 0.2383], ["C", 0.1667, 0.1667, 0.2383], ["C", 0.3333, 0.5, 0.2383], ["C", 0.5, 0.8333, 0.2383], ["C", 0.5, 0.3333, 0.2383], ["C", 0.6667, 0.6667, 0.2383], ["C", 0.8333, 0.0, 0.2383], ["C", 0.6667, 0.1667, 0.2383], ["C", 0.8333, 0.5, 0.2383], ["C", 0.0, 0.8333, 0.2383], ["C", 0.0, 0.3333, 0.2383], ["H", 0.1667, 0.6667, 0.2621], ["H", 0.3333, 0.0, 0.2621], ["H", 0.1667, 0.1667, 0.2621], ["H", 0.3333, 0.5, 0.2621], ["H", 0.5, 0.8333, 0.2621], ["H", 0.5, 0.3333, 0.2621], ["H", 0.6667, 0.6667, 0.2621], ["H", 0.8333, 0.0, 0.2621], ["H", 0.6667, 0.1667, 0.2621], ["H", 0.8333, 0.5, 0.2621], ["H", 0.0, 0.8333, 0.2621], ["H", 0.0, 0.3333, 0.2621], ["O", 0.8307, 0.1614, 0.6441], ["O", 0.5023, 0.9367, 0.7512], ["O", 0.183, 0.4242, 0.7241], ["O", 0.9779, 0.4665, 0.6476], ["O", 0.3475, 0.8358, 0.9052], ["O", 0.3042, 0.5691, 0.8528], ["Y", 0.9752, 0.7751, 0.676], ["Al", 0.7507, 0.6935, 0.8893], ["O", 0.5298, 0.2277, 0.7786], ["O", 0.6664, 0.8049, 0.7589], ["O", 0.5088, 0.1619, 0.7025], ["O", 0.8322, 0.6619, 0.9634], ["Al", 0.0299, 0.8418, 0.871], ["O", 0.103, 0.3567, 0.8035], ["O", 0.1642, 0.3489, 0.9635], ["O", 0.3863, 0.3822, 0.7689], ["O", 0.1892, 0.4896, 0.9115], ["Al", 0.6478, 0.1709, 0.9393], ["O", 0.6046, 0.3205, 0.8391], ["Y", 0.3961, 0.1899, 0.8666], ["Y", 0.5088, 0.3796, 0.9302], ["O", 0.0225, 0.7127, 0.7604], ["O", 0.502, 0.5014, 0.6472], ["Al", 0.1985, 0.5152, 0.9492], ["Y", 0.8265, 0.4529, 0.8601], ["Y", 0.6291, 0.141, 0.8181], ["O", 0.1505, 0.822, 0.9617], ["Y", 0.0068, 0.2756, 0.7572], ["O", 0.6818, 0.8409, 0.6457], ["O", 0.7055, 0.073, 0.9148], ["Al", 0.4791, 0.7673, 0.7324], ["O", 0.1977, 0.9911, 0.8852], ["O", 0.8142, 0.2389, 0.6978], ["O", 0.3581, 0.3218, 0.7055], ["O", 0.8713, 0.389, 0.9058], ["O", 0.3387, 0.1648, 0.6491], ["O", 0.3629, 0.6569, 0.7644], ["O", 0.7133, 0.5197, 0.8982], ["O", 0.726, 0.5514, 0.7466], ["Y", 0.1636, 0.1708, 0.6809], ["Y", 0.359, 0.9534, 0.6824], ["Al", 0.3318, 0.1926, 0.7784], ["O", 0.3149, 0.7406, 0.7097], ["O", 0.0335, 0.5117, 0.9624], ["Y", 0.0293, 0.9464, 0.7418], ["O", 0.5059, 0.1794, 0.9114], ["Al", 0.3519, 0.4347, 0.7329], ["O", 0.6825, 0.3227, 0.6458], ["O", 0.4092, 0.9996, 0.8396], ["O", 0.0894, 0.8953, 0.8307], ["O", 0.5024, 0.5123, 0.9637], ["Al", 0.2683, 0.9613, 0.8147], ["Y", 0.5287, 0.8448, 0.9284], ["O", 0.8132, 0.6423, 0.6459], ["Y", 0.2927, 0.9878, 0.9301], ["Y", 0.3392, 0.5308, 0.8044], ["O", 0.9326, 0.7933, 0.9074], ["Al", 0.247, 0.4287, 0.8806], ["O", 0.6134, 0.9227, 0.8112], ["O", 0.5061, 0.6065, 0.7199], ["O", 0.1284, 0.1377, 0.7716], ["O", 0.5057, 0.013, 0.9612], ["O", 0.655, 0.7606, 0.907], ["Y", 0.5071, 0.6865, 0.671], ["O", 0.1696, 0.8255, 0.6483], ["Al", 0.0036, 0.7368, 0.8012], ["O", 0.9915, 0.9916, 0.6498], ["Y", 0.5206, 0.3339, 0.6752], ["O", 0.0092, 0.0267, 0.9638], ["Y", 0.6582, 0.1995, 0.7381], ["O", 0.3432, 0.1776, 0.9612], ["O", 0.6589, 0.8442, 0.9663], ["O", 0.9427, 0.0701, 0.8253], ["Y", 0.2694, 0.7534, 0.8625], ["O", 0.3418, 0.6744, 0.9638], ["Al", 0.0713, 0.0419, 0.8079], ["O", 0.0721, 0.2834, 0.8706], ["O", 0.0401, 0.6738, 0.8734], ["O", 0.7747, 0.1225, 0.7689], ["O", 0.84, 0.7756, 0.8566], ["O", 0.8579, 0.5765, 0.8146], ["Y", 0.804, 0.0159, 0.6832], ["O", 0.936, 0.8637, 0.7889], ["Y", 0.8371, 0.8504, 0.9434], ["Y", 0.748, 0.8219, 0.8186], ["O", 0.1587, 0.3301, 0.6495], ["O", 0.8389, 0.2713, 0.8383], ["O", 0.9797, 0.5992, 0.7038], ["O", 0.9907, 0.105, 0.7153], ["O", 0.8221, 0.1937, 0.9626], ["Y", 0.1391, 0.5382, 0.6867], ["O", 0.8338, 0.7973, 0.7105], ["O", 0.8728, 0.3938, 0.7521], ["O", 0.3153, 0.6512, 0.648], ["O", 0.568, 0.5986, 0.8131], ["O", 0.2645, 0.9939, 0.7746], ["Y", 0.6392, 0.4581, 0.7959], ["O", 0.1627, 0.962, 0.7029], ["O", 0.1959, 0.7627, 0.8079], ["O", 0.3659, 0.3605, 0.889], ["O", 0.5991, 0.8721, 0.7023], ["Al", 0.6428, 0.9431, 0.7731], ["Y", 0.9403, 0.5974, 0.9277], ["Al", 0.8987, 0.5589, 0.7398], ["O", 0.502, 0.9918, 0.6465], ["Al", 0.8228, 0.3035, 0.6621], ["O", 0.2763, 0.1507, 0.818], ["Y", 0.9426, 0.2473, 0.9169], ["Al", 0.9929, 0.251, 0.8345], ["O", 0.6625, 0.3267, 0.9608], ["Y", 0.2571, 0.7882, 0.7593], ["Al", 0.6916, 0.6893, 0.7346]]}, "definitions": "The barrier for holes is the channel's valence edge less the insulator's, and that for electrons is the insulator's conduction edge less the channel's. By our own rule, the glass's valence edge passes over one filled level for every 20 anions, which in oxides usually puts it 0.2 to 0.7 eV under the highest, and with nitrogen can put it further. Its conduction edge passes over up to as many empty levels that are spread over fewer than ten atoms.", "run_times": ["r²SCAN and HSE06 on the channel's crystal (8 atoms): 8 s on 16 vCPUs (Intel Xeon).", "melt, quench and vibrations of the glass with PET-MAD, 6 runs (105 atoms): 1,989 to 2,184 s each on 4 vCPUs (AMD EPYC).", "r²SCAN relaxation of the glass in the DFT code, 6 runs (105 atoms): 94 to 702 s each on 16 vCPUs (AMD EPYC, Intel Xeon).", "levels of the glass in the DFT code, once with HSE06 and twice with dielectric-dependent PBE0, 6 runs (105 atoms): 182 to 399 s each on 16 vCPUs (AMD EPYC, Intel Xeon).", "melt and quench of the insulator on the channel with PET-MAD, 10 runs (280 atoms): 709 to 1,714 s each on 16 vCPUs (AMD EPYC, Intel Xeon).", "r²SCAN relaxation of the stack in the DFT code, 10 runs (376 atoms): 167 to 367 s each on 16 vCPUs (AMD EPYC)."]}